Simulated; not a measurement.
{"formula": "C18H15BrF3NO", "space_group": "P1", "property": "spin–orbit splittings at the band edges", "method": {"name": "r²SCAN with spin–orbit coupling", "program": "dft", "known_error": "In our tests on 11 semiconductors with no atom heavier than tellurium, r²SCAN's split-off energies were typically 5% under the measured ones (in Carrier and Wei, arXiv:cond-mat/0403409), while its gaps are usually too narrow, and its spin splittings have had only one test against measurement (Sakano et al., arXiv:1205.3005)."}, "notes": ["The bands, and so the gap, were made self-consistent with spin–orbit coupling, with no atom moved.", "Coordinates of k are in the reciprocal axes of the conventional cell.", "The remaining notes are on the crystal's structure and ground state.", "In a crystal of molecules, the gap in r²SCAN+rVV10 was typically 35 to 45% narrower than by G₀W₀ in our tests."], "structure": {"cell": {"a": 4.945, "b": 8.098, "c": 10.236, "alpha": 101.13, "beta": 101.77, "gamma": 90.75}, "sites": [["C", "1a", 0, 0, 0], ["C", "1a", 0.0109, 0.6832, 0.7278], ["C", "1a", 0.0191, 0.0409, 0.1403], ["C", "1a", 0.0486, 0.6239, 0.5833], ["C", "1a", 0.0877, 0.9942, 0.7259], ["C", "1a", 0.1769, 0.8503, 0.7936], ["C", "1a", 0.1896, 0.8963, 0.9458], ["C", "1a", 0.2273, 0.9782, 0.2276], ["C", "1a", 0.3966, 0.833, 0.0344], ["C", "1a", 0.4158, 0.8734, 0.1742], ["C", "1a", 0.5112, 0.3666, 0.1356], ["C", "1a", 0.5622, 0.4097, 0.2767], ["C", "1a", 0.6848, 0.436, 0.0675], ["C", "1a", 0.7842, 0.5213, 0.3483], ["C", "1a", 0.8089, 0.1461, 0.5649], ["C", "1a", 0.8651, -0.0034, 0.6283], ["C", "1a", 0.9078, 0.5457, 0.1366], ["C", "1a", 0.9582, 0.5882, 0.2777], ["H", "1a", 0.0407, 0.6, 0.0822], ["H", "1a", 0.091, 0.5875, 0.7856], ["H", "1a", 0.1297, 0.6751, 0.3323], ["H", "1a", 0.2232, 0.1075, 0.7624], ["H", "1a", 0.2428, 0.0116, 0.3367], ["H", "1a", 0.3903, 0.8299, 0.7813], ["H", "1a", 0.3383, 0.2803, 0.0805], ["H", "1a", 0.4267, 0.358, 0.3315], ["H", "1a", 0.5466, 0.7535, -0.0066], ["H", "1a", 0.5808, 0.8247, 0.2412], ["H", "1a", 0.6334, 0.5694, 0.5244], ["H", "1a", 0.7148, 0.8912, 0.5857], ["H", "1a", 0.7922, 0.693, 0.7316], ["H", "1a", 0.8379, 0.0509, 0.9328], ["H", "1a", 0.8712, 0.1221, 0.1811], ["O", "1a", 0.2797, 0.6256, 0.5557], ["N", "1a", 0.8126, 0.5711, 0.49], ["Br", "1a", 0.6125, 0.3825, 0.8737], ["F", "1a", 0.5509, 0.2002, 0.5686], ["F", "1a", 0.8203, 0.1109, 0.4313], ["F", "1a", 0.9878, 0.2783, 0.6241]], "relaxed_in": "r²SCAN+rVV10", "starting_structure": "a measured one from the Crystallography Open Database"}, "values": {"r²SCAN_gap_without_the_coupling_eV": 3.73, "r²SCAN_gap_with_the_coupling_eV": 3.73, "valence_top_at": "near k = (0, 0.42, 0)", "conduction_bottom_at": "Γ", "valence_spin_splitting_meV": 1, "valence_spin_splitting_coefficient_α_eV_Å": "under 0.05", "conduction_spin_splitting_meV": 0, "conduction_spin_splitting_coefficient_α_eV_Å": "under 0.05"}, "ground_state": {"method": "r²SCAN+rVV10", "program": "dft", "energy_above_hull_meV_per_atom": 237, "magnetic_order": "none"}, "notes_on_the_results": {"notes": ["Without the coupling, neither edge is a threefold level that lies clear of the other bands, so no split-off energy is given.", "Spins at the valence edge: the band's two branches lie 1.1 meV apart. The edge lies 0.066 Å⁻¹ from the zone-boundary point k = (0, 0.5, 0), where time reversal makes them meet, and under 1 meV higher than the band there. Near that point they have no splitting that is linear in k, or one with a coefficient under 0.05 eV Å. The fit gives about 0.011, which is too small to be resolved here.", "Spins at the conduction edge: the band's two branches lie within 1 meV of each other. Near Γ they have no splitting that is linear in k, or one with a coefficient under 0.05 eV Å. The fit gives about 0.005, which is too small to be resolved here.", "The remaining notes are on the crystal's structure and ground state.", "Its volume ends 6% smaller than in the measured structure from which it began. The calculation leaves out thermal and zero-point expansion."]}, "run_times": {"this_property": ["r²SCAN single point, 2 runs (39 atoms): 10 s (30 k-points) and 18 s (96 k-points) on 16 vCPUs (AMD EPYC).", "r²SCAN single point with band energies, 2 runs (39 atoms, 30 k-points): 14 s (bands at 29 k-points) and 17 s (bands at 130 k-points) on 16 vCPUs (AMD EPYC).", "r²SCAN+SOC single point with band energies (39 atoms, 30 k-points, with a search for the band edges over many further k-points): 99 s on 16 vCPUs (AMD EPYC).", "Together these used 42 vCPU-minutes."]}}